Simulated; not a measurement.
{"formula": "LaAuAl4", "space_group": "Cmcm", "property": "electric field gradients and quadrupole couplings", "method": {"name": "r²SCAN", "program": "dft", "known_error": "These runs use's own PAW data, which differ from the ground state's."}, "notes": ["The gradients are for atoms at rest. Vzz is the tensor's principal value of largest size. A coupling is the size of eQVzz/h, for the isotope's tabulated quadrupole moment Q (Stone, IAEA, INDC(NDS)-0833, 2021). A site's number counts its element's sites in the structure's order.", "Spin–orbit coupling is left out, which can move the gradients at and beside Au. In our tests it moved some heavy elements' by next to nothing, and Bi's in Bi₂Se₃ by over half."], "caution": "Some of these results are doubtful; see the notes after them.", "values": {"sites": {"La": {"Vzz_1e21_V_per_m2": 7.51, "asymmetry": 0.46, "isotope": "139La", "quadrupole_coupling_size_MHz": 37.4, "highest_NQR_line_MHz": 7.84}, "Au": {"Vzz_1e21_V_per_m2": 2.9, "asymmetry": 0.27, "Vzz_axis": "along c", "isotope": "197Au", "quadrupole_coupling_size_MHz": 38.4, "highest_NQR_line_MHz": 19.4}, "Al1": {"Vzz_1e21_V_per_m2": 1.73, "asymmetry": 0.89, "isotope": "27Al", "quadrupole_coupling_size_MHz": 6.13, "highest_NQR_line_MHz": 1.65}, "Al2": {"Vzz_1e21_V_per_m2": -2.66, "asymmetry": 0.38, "isotope": "27Al", "quadrupole_coupling_size_MHz": 9.44, "highest_NQR_line_MHz": 2.76}, "Al3": {"Vzz_1e21_V_per_m2": -1.64, "asymmetry": 0.56, "isotope": "27Al", "quadrupole_coupling_size_MHz": 5.81, "highest_NQR_line_MHz": 1.65}}}, "structure": {"cell": {"a": 4.324, "b": 16.132, "c": 6.858}, "sites": [["La", "4c", 0, 0.3876, 0.25], ["Au", "4c", 0, 0.7268, 0.25], ["Al", "4a", 0, 0, 0], ["Al", "4c", 0, 0.5719, 0.25], ["Al", "8f", 0, 0.1798, 0.0542]], "relaxed_in": "r²SCAN", "starting_structure": "a calculated one from the Alexandria database"}, "ground_state": {"method": "r²SCAN", "program": "dft", "energy_above_hull_meV_per_atom": 94, "magnetic_order": "none"}, "notes_on_the_results": {"notes": ["At Au, a coarser mesh of k-points changes the gradient by 11%.", "By Löwdin's projections in the DFT code, Au's d orbitals hold 9.49 electrons, and dxy + dx²−y² − (dxz + dyz)/2 − dz² is −0.01, with z along the axis of Vzz. These counts move charge from anions to cations, so they compare only between sites with like neighbours, and to about 0.03 electron. A positive imbalance makes Vzz more positive, but uneven p orbitals, which aren't counted, often outweigh it.", "The gradient at Au is less sure than the known error says. Those of linear gold(I) were 11 to 38% too small, and those of square-planar gold(III) up to 1.9 mm/s off, most of all where the measured one is near zero.", "At La, Al1, Al2 and Al3, a coarser mesh of k-points may change the gradient by up to a quarter, or by 0.04 × 10²¹ V/m² where it is small.", "Where the asymmetry is near 1, Vzz's sign and axis say little."]}, "run_times": {"this_property": ["r²SCAN single point with electric field gradients (12 atoms, 750 k-points): 54 s on 4 vCPUs (Intel Xeon).", "r²SCAN single point with electric field gradients on a coarser k-mesh as a check (12 atoms, 360 k-points): 23 s on 4 vCPUs (Intel Xeon).", "r²SCAN single point (12 atoms, 360 k-points): 25 s on 4 vCPUs (AMD EPYC).", "Together these used 6.8 vCPU-minutes."]}}